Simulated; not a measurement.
{"formula": "Sn4SBr6", "space_group": "C2/m", "property": "Mössbauer parameters", "of": {"nucleus": "119Sn"}, "method": {"name": "r²SCAN+rVV10", "program": "dft", "known_error": "In our tests its isomer shifts missed 27 measured ones by 0.12 mm/s on average, and its splittings were typically a quarter off, and too large for tin(II)."}, "notes": ["The parameters are for atoms at rest. Velocities are for the γ ray of 23.87 keV. The splitting has the sign of eQVzz, for the excited level's tabulated quadrupole moment Q of −132 mb (Stone, IAEA, INDC(NDS)-0833, 2021). A site's number counts its element's sites in the structure's order.", "The isomer shift is against CaSnO₃ or SnO₂, from the density at the nucleus by a straight line that is fitted to the measured shifts of 27 sites. How well it ranks similar crystals hasn't been tested.", "Spin–orbit coupling is left out, which can move the gradients at and beside Sn. In our tests it moved some heavy elements' by next to nothing, and Bi's in Bi₂Se₃ by over half.", "The remaining notes are on the crystal's structure and ground state.", "The gap of a halide in r²SCAN+rVV10 is typically 25 to 35% too narrow, by our tests."], "values": {"sites": {"Sn1": {"isomer_shift_mm_per_s": 4.22, "quadrupole_splitting_mm_per_s": -0.31, "Vzz_1e21_V_per_m2": 3.63, "asymmetry": 0.3, "Vzz_axis": "towards a neighbouring Br"}, "Sn2": {"isomer_shift_mm_per_s": 3.56, "quadrupole_splitting_mm_per_s": 1.33, "Vzz_1e21_V_per_m2": -15.5, "asymmetry": 0.48, "Vzz_axis": "at 33° to its shortest bond (to S)"}, "Sn3": {"isomer_shift_mm_per_s": 3.95, "quadrupole_splitting_mm_per_s": 1.08, "Vzz_1e21_V_per_m2": -13.0, "asymmetry": 0.12, "Vzz_axis": "towards a neighbouring S"}, "Sn4": {"isomer_shift_mm_per_s": 4.05, "quadrupole_splitting_mm_per_s": 0.49, "Vzz_1e21_V_per_m2": -5.76, "asymmetry": 0.35, "Vzz_axis": "towards a neighbouring Br"}}, "mean_isomer_shift_mm_per_s": 3.94}, "structure": {"cell": {"a": 13.373, "b": 4.22, "c": 23.667, "beta": 94.47}, "sites": [["Sn", "4i", 0.0447, 0, 0.2107], ["Sn", "4i", 0.124, 0, 0.4785], ["Sn", "4i", 0.1942, 0, 0.6563], ["Sn", "4i", 0.2865, 0, 0.0835], ["S", "4i", 0.2741, 0, 0.5571], ["Br", "4i", 0.0579, 0, 0.9059], ["Br", "4i", 0.1471, 0, 0.3276], ["Br", "4i", 0.3116, 0, 0.8177], ["Br", "4i", 0.3503, 0, 0.9733], ["Br", "4i", 0.4078, 0, 0.2446], ["Br", "4i", 0.4296, 0, 0.4101]], "relaxed_in": "r²SCAN+rVV10", "starting_structure": "a guess, made by putting other elements into another crystal's structure, and relaxing or resizing it with learned potentials"}, "ground_state": {"method": "r²SCAN+rVV10", "program": "dft", "energy_above_hull_meV_per_atom": 12, "magnetic_order": "none"}, "notes_on_the_results": {"notes": ["By Löwdin's projections, Sn2's valence shell holds 1.84 s and 1.65 p electrons, of which the p orbital along the axis of Vzz holds 0.67 electrons, and the two across it 0.49 each on average; Sn3's valence shell holds 1.93 s and 1.49 p electrons, of which the p orbital along the axis of Vzz holds 0.57 electrons, and the two across it 0.46 each on average; Sn4's valence shell holds 1.95 s and 1.46 p electrons, of which the p orbital along the axis of Vzz holds 0.52 electrons, and the two across it 0.47 each on average. These counts move charge from anions to cations, so they compare only between sites with like neighbours, and to about 0.03 electron. In our tests an imbalance of under 0.2 electron followed the gradient poorly. In a few test crystals an s electron was worth about +3.6 mm/s of shift, and a p electron −0.4."]}, "run_times": {"this_property": ["r²SCAN+rVV10 single point with electric field gradients (22 atoms, 80 k-points): 22 s on 16 vCPUs (Intel Xeon).", "r²SCAN+rVV10 single point (22 atoms, 80 k-points): 34 s on 16 vCPUs (Intel Xeon).", "Together these used 15 vCPU-minutes."]}}